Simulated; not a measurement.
{"formula": "Sc2Te3", "space_group": "Fddd", "property": "point defect", "of": {"defect": "interstitial Te"}, "method": {"name": "r²SCAN+rVV10 supercell at one k-point, searched from several starting structures in PBEsol, corrected for its size, and set against HSE06's band edges, with the energies of the states that are stable or nearly so from a larger supercell of 120 atoms", "program": "VASP 6.6.1, with our DFT code for the band edges and the permittivity, and pydefect 0.10.1 for the correction", "known_error": "This sort of defect wasn't checked systematically, but donors' levels deeper than 0.1 eV were 0.4 eV from measured ones on average, and anion vacancies' 0.6 eV; formation energies were 0.5 eV off for Schottky and Frenkel pairs, nearly all in halides, and a like calculation of neutral oxygen vacancies was 0.8 eV off; those tests had no larger supercell."}, "notes": ["Only its likeliest places were calculated, so a lower one may have been missed. Only the nearest neighbours are listed, so longer bonds may be left out.", "The remaining notes are on the crystal's structure and ground state.", "With spin–orbit coupling a gap in r²SCAN+rVV10 is usually too narrow, so it needn't be nearer the real one than the gap without."], "caution": "Some of these results are doubtful; see the notes after them.", "values": {"host_band_gap_eV": 0.6, "stable_charges": [0], "further_charges_may_be_stable": true, "transition_levels": [], "formation_energy_with_fermi_level_at_valence_band_top_eV": {"0": 1.89, "-2": 3.88}, "formation_energy_with_fermi_level_in_mid_gap_eV": 1.89, "growth_for_these_energies": {"favours_the_defect": "most", "chemical_potentials_from_elements_at_0_K_eV": {"Te": 0.0}, "in_equilibrium_with": ["elemental Te"]}, "opposite_growth": {"chemical_potentials_from_elements_at_0_K_eV": {"Te": -1.26}, "in_equilibrium_with": ["solid Sc₃Te₄ (structure by analogy)"], "adds_to_formation_energy_eV": 1.26}}, "structure": {"origin_choice": 2, "cell": {"a": 8.255, "b": 11.661, "c": 24.681}, "sites": [["Sc", "16g", 0.125, 0.125, 0.0428], ["Sc", "16g", 0.125, 0.125, 0.3746], ["Te", "16e", 0.378, 0.125, 0.125], ["Te", "32h", 0.1247, 0.3749, 0.5419]], "relaxed_in": "r²SCAN+rVV10", "starting_structure": "a measured one from the Crystallography Open Database"}, "ground_state": {"method": "r²SCAN+rVV10", "program": "our DFT code", "energy_above_hull_meV_per_atom": 0, "magnetic_order": "none"}, "notes_on_the_results": {"notes": ["Charges from 0 to −2 were calculated, in a supercell of 60 atoms whose images lie 11.7 Å apart. There, at one mean-value k-point, away from Γ, VASP relaxed 15 defect structures with PBEsol, and then, with r²SCAN+rVV10, the best at each charge that the defect held. A relaxation stops, often at its first step in the second functional, once it is predicted to gain under 4 meV more in the first or 8 meV in the second, and that gain is counted. One that runs out of steps may have up to 50 meV left. The size correction (after Kumagai and Oba) uses a static permittivity of 22 to 23 by axis, from our DFT code's perturbation theory with r²SCAN. That functional gives this crystal a direct gap of only 0.26 eV, so the permittivity is a rough one, from a coarse k-mesh that avoids the points of high symmetry.", "Aligned by the mean electrostatic potential, HSE06's valence-band top lies 0.14 eV below r²SCAN+rVV10's, and its conduction-band bottom 0.22 eV above r²SCAN+rVV10's, whose gap is 0.24 eV with the supercell's settings. Spin–orbit coupling is left out, and may narrow that gap by up to a few tenths of an eV. Unless it is said below, a deep level stays put while those edges move, so its depth changes by that edge's shift.", "With r²SCAN+rVV10, VASP also relaxed the states that are stable or nearly so in a larger supercell, of 120 atoms whose images lie 16.0 Å apart, and corrected them likewise. That changed their energies by +0.05 eV at 0. The results include those changes, while the structures and any other state's energy are the first cell's. Counting from the valence-band top, the first cell alone gave no level in the gap.", "The defect is neutral at every Fermi level, with no level in the gap. No negative state was found to be stable in the gap (though the crossing (0/−2) lies only 0.40 eV inside the conduction band).", "At a charge of 0, it has 2 Te at 2.73 to 3.08 Å and 3 Sc at 2.86 to 3.07 Å, and one Te atom has moved 1.4 Å away from it.", "At a charge of −2 it or the atoms near it can rearrange, but the best such structure that was found misses being stable by 0.80 eV where it comes nearest: it has 3 Sc at 2.87 to 2.93 Å and 3 Te at 3.00 to 3.06 Å.", "No run was made at a positive charge, since the search stops where PBEsol shows no level of the defect's own for more holes, so such a state isn't ruled out.", "Another form of this crystal is 1 meV per atom lower, so this one may be unstable to a distortion that this supercell can't hold.", "The remaining notes are on the crystal's structure and ground state.", "In r²SCAN+rVV10, a gap as narrow as this crystal's is often half the real one, or less."]}, "run_times": {"this_property": ["Our DFT code, r²SCAN single point (20 atoms, 25 k-points): 12 s on 4 vCPUs (AMD EPYC).", "Our DFT code, r²SCAN single point (20 atoms, 96 k-points): 12 s on 16 vCPUs (AMD EPYC).", "Our DFT code, r²SCAN single point with band energies, 2 runs (20 atoms, 48 k-points): 14 s (bands at 18 k-points) and 26 s (bands at 63 k-points) on 16 vCPUs (AMD EPYC).", "Our DFT code, HSE06 single point with band energies, 2 runs (20 atoms, 32 k-points): 2.6 min (bands at 4 k-points) and 3.7 min (bands at 1 k-point) on 32 vCPUs (AMD EPYC).", "Our DFT code, r²SCAN single point with band energies (20 atoms, 32 k-points, bands at 4 k-points): 3 s on one H100 GPU.", "Our DFT code, r²SCAN DFPT permittivity and Born charges with their ground state (20 atoms, 15 k-points): 76 s on one H100 GPU.", "Our DFT code, r²SCAN DFPT Γ-point phonons with their ground state (20 atoms, 15 k-points): 39 min on 16 vCPUs (AMD EPYC).", "pydefect, finite-size charge corrections, 8 runs: 2 to 3 s each on 4 vCPUs, summing to 17 s.", "Its runs, timed or not, include those on the perfect crystal, and any on an element, but not those behind its hull of competing phases."]}}